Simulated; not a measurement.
{"formula": "K3NiO2", "space_group": "P4_12_12", "property": "magnetic ground state among collinear orders", "method": {"name": "r²SCAN", "program": "dft", "known_error": "On insulators without a U in our tests, it told rightly whether a magnet has a net moment or is an antiferromagnet in 124 of 135, missed measured ordered moments by 0.4 μB on average, and gave an order to 9 of 22 that really have none. Its competing phases and elements may have used any of our builds. Put on one zero, their energies agreed within 0.13 meV per atom in nine of ten, but about one magnetic run in fifty ended in another state."}, "notes": ["The moments are spins alone, and a site's is that within a sphere whose radius is about 0.4 of its atom's shortest bond."], "caution": "Some of these results are doubtful; see the notes after them.", "structure": {"cell": {"a": 6.022, "c": 13.744}, "sites": [["K", "4a", 0.0568, 0.0568, 0], ["K", "8b", 0.0232, 0.4771, 0.6247], ["Ni", "4a", 0.5041, 0.5041, 0], ["O", "8b", 0.1987, 0.2116, 0.2382]], "relaxed_in": "r²SCAN", "starting_structure": "a measured one from the Crystallography Open Database"}, "values": {"magnetic_order": "ferromagnetic", "kind_of_order_is_decided_in_this_method": false, "net_moment_μB_per_formula_unit": 1.0, "magnetisation_T": 0.094, "site_moments_μB": {"Ni": 0.81, "O": 0.09}, "list_of_orders": [{"order": "parallel spins", "energy_meV_per_magnetic_atom": 0}, {"order": "spins opposed in 3/4 of the Ni–Ni pairs at 5.44 Å, half at 6.02 Å and half at 6.87 Å", "energy_meV_per_magnetic_atom": 0.1}, {"order": "spins opposed in half of the Ni–Ni pairs at 5.44 Å, all at 6.02 Å and all at 6.87 Å", "energy_meV_per_magnetic_atom": 0.3}, {"order": "spins opposed in half of the Ni–Ni pairs at 5.44 Å, all at 6.02 Å and half at 6.87 Å", "energy_meV_per_magnetic_atom": 0.3}, {"order": "spins opposed in all of the Ni–Ni pairs at 5.44 Å, none at 6.02 Å and none at 6.87 Å", "energy_meV_per_magnetic_atom": 1.1}]}, "ground_state": {"method": "r²SCAN", "program": "dft", "energy_above_hull_meV_per_atom": 0}, "notes_on_the_results": {"notes": ["By their coarse meshes of k-points, the list's energies can be several meV off.", "The magnetic order is undecided, since the lowest states are too close to rank with confidence. One of them has opposed spins and no net moment, and the values are for another.", "This is the lowest state found from ten collinear starts. The list's distances and energies, per Ni, are from rougher runs with fewer k-points, on the structure relaxed from parallel spins. With the full k-points, and relaxed only where that promised a gain, the best other state lies 0.1 meV per Ni higher. The gap depends on the order: in r²SCAN and on the same k-points, another state, with opposed spins and no net moment, has a gap that is 0.08 eV wider. The list leaves out further states, from +0.3 up.", "Without a U, the gap in r²SCAN of a compound with moments on an open d shell can be several times too narrow."]}}